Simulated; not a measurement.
{"formula": "Na2W2O7", "space_group": "Cmce", "property": "electric field gradients and quadrupole couplings", "method": {"name": "r²SCAN", "program": "dft", "known_error": "In our tests on 74 crystals, 83 quadrupole couplings of various elements lay typically 10% from the measured ones, and within 25% four times in five, though small ones can be far off."}, "notes": ["The gradients are for atoms at rest. Vzz is the tensor's principal value of largest size. A coupling is the size of eQVzz/h, for the isotope's tabulated quadrupole moment Q (Stone, IAEA, INDC(NDS)-0833, 2021). A site's number counts its element's sites in the structure's order.", "Spin–orbit coupling is left out, which can move the gradients at and beside W. In our tests it moved some heavy elements' by next to nothing, and Bi's in Bi₂Se₃ by over half.", "We haven't compared a gradient at W1 and W2 with measurement, so the known error doesn't cover it.", "The remaining notes are on the crystal's structure and ground state.", "In a wide-gap oxide of Ti, V, Nb, Ta, Mo or W, the gap in r²SCAN is typically 0 to 15% below the measured edge of absorption, by our tests.", "With spin–orbit coupling a gap in r²SCAN is usually too narrow, so it needn't be nearer the real one than the gap without."], "caution": "The crystal's structure or ground state is in some doubt; see the notes after the results.", "structure": {"cell": {"a": 7.214, "b": 11.878, "c": 14.734}, "sites": [["Na", "8d", 0.2515, 0, 0], ["Na", "8f", 0, 0.1704, 0.3447], ["W", "8e", 0.25, 0.4126, 0.25], ["W", "8f", 0, 0.2476, 0.5848], ["O", "8f", 0, 0.1229, 0.0283], ["O", "8f", 0, 0.1257, 0.7813], ["O", "8f", 0, 0.1396, 0.5021], ["O", "16g", 0.202, 0.0047, 0.3388], ["O", "16g", 0.2027, 0.2342, 0.6555]], "relaxed_in": "r²SCAN", "starting_structure": "a measured one from the Crystallography Open Database"}, "values": {"sites": {"Na1": {"Vzz_1e21_V_per_m2": 0.65, "asymmetry": 0.33, "Vzz_axis": "at 61° to its shortest bond (to O)", "isotope": "23Na", "quadrupole_coupling_size_MHz": 1.64, "highest_NQR_line_MHz": 0.837}, "Na2": {"Vzz_1e21_V_per_m2": 0.93, "asymmetry": 0.18, "Vzz_axis": "at 26° to its shortest bond (to O)", "isotope": "23Na", "quadrupole_coupling_size_MHz": 2.33, "highest_NQR_line_MHz": 1.17}, "W1": {"Vzz_1e21_V_per_m2": 19.1, "asymmetry": 0.7}, "W2": {"Vzz_1e21_V_per_m2": -6.27, "asymmetry": 0.32}, "O1": {"Vzz_1e21_V_per_m2": -1.26, "asymmetry": 0.1, "isotope": "17O", "quadrupole_coupling_size_MHz": 0.779, "highest_NQR_line_MHz": 0.233}, "O2": {"Vzz_1e21_V_per_m2": 5.95, "asymmetry": 0.04, "isotope": "17O", "quadrupole_coupling_size_MHz": 3.68, "highest_NQR_line_MHz": 1.1}, "O3": {"Vzz_1e21_V_per_m2": -2.03, "asymmetry": 0.03, "isotope": "17O", "quadrupole_coupling_size_MHz": 1.26, "highest_NQR_line_MHz": 0.378}, "O4": {"Vzz_1e21_V_per_m2": 2.64, "asymmetry": 0.14, "isotope": "17O", "quadrupole_coupling_size_MHz": 1.64, "highest_NQR_line_MHz": 0.489}, "O5": {"Vzz_1e21_V_per_m2": 3.6, "asymmetry": 0.12, "isotope": "17O", "quadrupole_coupling_size_MHz": 2.23, "highest_NQR_line_MHz": 0.667}}}, "ground_state": {"method": "r²SCAN", "program": "dft", "energy_above_hull_meV_per_atom": 0, "magnetic_order": "none"}, "notes_on_the_results": {"notes": ["The remaining notes are on the crystal's structure and ground state.", "The ground state's band edges weren't searched for again with spin–orbit coupling, so its gap with that may be too wide."]}, "run_times": {"this_property": ["r²SCAN single point with electric field gradients (44 atoms, 64 k-points): 21 s on 16 vCPUs (Intel Xeon)."]}}